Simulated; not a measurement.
{"formula": "HfCuSi", "space_group": "Pnma", "property": "plasma frequency and Fermi velocity", "method": {"name": "r²SCAN", "program": "The DFT code and BoltzTraP2 26.3.1", "known_error": "In our tests on 28 metals, its plasma frequencies missed the measured ones by 13% in the median and were mostly too high, most of all in the magnets Fe and FeSn, at 1.7 and 2.6 times the measured."}, "notes": ["BoltzTraP2 interpolated the bands from 495 irreducible k-points. The sums over the Fermi surface are at 300 K, without spin–orbit coupling. The plasma frequency is Drude's, unscreened. All electrons are taken to have one mean free path λ, which isn't calculated. Correlations that make electrons heavier are left out."], "values": {"plasma_frequency_eV": 3.35, "rms_fermi_velocity_1e5_m_per_s": 4.07, "resistivity_times_mean_free_path_1e-16_ohm_m2": 18.6, "lowest_plasma_frequency_eV": 2.98, "highest_plasma_frequency_eV": 3.95, "resistivity_times_mean_free_path_along_best_axis_1e-16_ohm_m2": 13.7, "resistivity_times_mean_free_path_along_worst_axis_1e-16_ohm_m2": 23.2}, "structure": {"cell": {"a": 6.418, "b": 3.881, "c": 7.216}, "sites": [["Hf", "4c", 0.0096, 0.25, 0.1927], ["Cu", "4c", 0.1697, 0.25, 0.5769], ["Si", "4c", 0.2796, 0.25, 0.8987]], "relaxed_in": "r²SCAN", "starting_structure": "a calculated one from the Materials Project"}, "ground_state": {"method": "r²SCAN", "program": "dft", "energy_above_hull_meV_per_atom": 0, "magnetic_order": "none"}, "notes_on_the_results": {"notes": ["The plasma frequency is 3.95 eV along a, 3.03 along c and 2.98 along b, with a root mean square of 3.35. On their own k-mesh, these sums have 0.39 states per eV and atom at the Fermi level.", "The resistivity times λ is 13.7 × 10⁻¹⁶ Ω m² along a, 22.0 along b and 23.2 along c, with a harmonic mean of 18.6."]}, "run_times": {"this_property": ["r²SCAN single point with band energies, 5 runs (12 atoms, 240 k-points): from 10 s (bands at 84 k-points) to 20 s (bands at 495 k-points) on 16 vCPUs (AMD EPYC), summing to 75 s.", "BoltzTraP2, band interpolation and Boltzmann transport, 3 runs (12 atoms, 4 bands): from 2 s (84 irreducible k-points) to 3 s (495 irreducible k-points) on 4 vCPUs (Intel Xeon), summing to 7 s.", "Together these used 20 vCPU-minutes."]}}